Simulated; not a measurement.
{"formula": "KInSe2", "space_group": "C2/c", "property": "the gap and the moments in a hybrid functional", "method": {"name": "a hybrid functional, starting from the crystal as relaxed in r²SCAN+rVV10", "program": "dft", "settings": {"hybrid": "PBE0"}, "run_in": "PBE0", "as_run": ["The DFT code calculated the crystal as relaxed in r²SCAN+rVV10, with no atom moved, in PBE0, which has 25% exact exchange at every range, with the rest of exchange and correlation from PBE."], "in_general": "Bands and any moments are made self-consistent in the hybrid from the ground state's magnetic order, with atoms held and without spin–orbit coupling. The less a crystal screens, the more exact exchange it needs. In our tests against 125 nonmagnetic solids' measured gaps, HSE06 was mostly nearer where PBE0 gave under 5 eV, which averaged 0.5 too wide. PBE0 was nearer above. Beyond 6.5 eV both fell short. The DFT code gives the levels and the moments, and our own scripts find the band edges among them."}, "notes": ["The DFT code calculated the crystal as relaxed in r²SCAN+rVV10, with no atom moved, in PBE0, which has 25% exact exchange at every range, with the rest of exchange and correlation from PBE."], "values": {"band_gap_by_PBE0_in_eV": 3.19}, "structure": {"cell": {"a": 11.438, "b": 11.441, "c": 15.463, "beta": 98.7}, "sites": [["K", "8f", 0.0174, 0.1684, 0.3853], ["K", "8f", 0.232, 0.416, 0.1218], ["In", "8f", 0.1019, 0.1977, 0.6515], ["In", "8f", 0.146, 0.4461, 0.8425], ["Se", "4e", 0, 0.4131, 0.25], ["Se", "4e", 0, 0.9402, 0.25], ["Se", "8f", 0.0587, 0.3107, 0.9495], ["Se", "8f", 0.1989, 0.0599, 0.5505], ["Se", "8f", 0.238, 0.1737, 0.2596]], "relaxed_in": "r²SCAN+rVV10", "starting_structure": "a measured one from the Crystallography Open Database"}, "notes_on_the_results": {"notes": ["Band gap (PBE0): 3.19 eV, direct, at Γ. r²SCAN+rVV10's own gap is 2.06 eV, and direct."]}, "run_times": {"this_calculation": ["PBE0 single point with band energies (32 atoms, 9 k-points, bands at 5 k-points): 71 s on 32 vCPUs (AMD EPYC)."]}}